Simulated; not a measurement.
{"property": "core-level binding energies and their shifts (XPS)", "surface": "amorphous Al₂O₃ with 7.2 OH per nm²", "species": "tBuOH (tert-butanol), adsorbed whole. Its O is bonded to 1 Al of the surface.", "structure_from": "r²SCAN+rVV10 in our DFT code relaxed it, after a search with a learned potential. It's the lowest structure found in which the adsorbate stays whole, and its reactions, which may lead lower, weren't searched for. In that functional it lies at -1.20 eV from the clean slab and the free adsorbate.", "series": ["Core levels after adsorption of water and the alcohols, ROH, on amorphous Al₂O₃ with 7.2 OH per nm², changing the group R", "Core levels after adsorption of tBuOH on hydroxylated amorphous oxides, changing the oxide"], "slab": "The slab was cut from a glass that the learned potential PET-MAD-S 1.6 quenched from the melt, and that r²SCAN+rVV10 relaxed to zero stress. Its lower part is held, and carries three split water molecules. That potential placed the water, and annealed the slab, and r²SCAN+rVV10 then chose among several forms. Here its cell has 36 Al, 62 O, 24 H and 4 C in all, on 1.11 nm², which makes 0.90 of the added species per nm². This is one patch of 1.1 nm² of one glass, whose sites differ from each other and from other patches'. The clean face is metastable, as a rearranged form of a slab of 111 atoms lies about 1.0 eV lower in r²SCAN+rVV10.", "definition": "A binding energy is the energy that takes one electron out of that atom's core shell, with the other electrons relaxed and the nuclei held, as in the main line of an X-ray photoelectron spectrum (XPS). It counts from the clean face's vacuum level, with the substrate's own lines held where they are on the clean face, as spectra are aligned in practice. A measured spectrum counts from the sample's Fermi level, and so lies several eV lower, so it's the distances between the lines here, the substrate's included, that compare with one. A shift is this line less the other, so that a positive one is a higher binding energy. Its initial-state part is the change in the depth of the shell's Kohn–Sham level without a hole, and its final-state part is the rest, which is negative where the hole is better screened. Satellites, multiplets and vibrations are left out.", "method": "Plane-wave PAW DFT in VASP 6.6.1, in r²SCAN, HSE06 and PBEsol, all on that one structure, with a cutoff of 450 eV, real-space projectors, Gaussian smearing of 0.05 eV, the Γ point, and the Coulomb kernel cut off across the vacuum. The PAW files are Al_GW, O, H and C. Each energy is the difference of two self-consistent total energies, with and without the hole (ΔSCF). The hole is spherical and has no spin, and the rest of the core is frozen. The runs have no spin. The electron leaves the slab. Our own classical correction turns the thin slab, with a hole in every cell, into a thick solid with one hole. It treats the hole as a charge in a layered dielectric (after Komsa and Pasquarello, Phys. Rev. Lett. 110, 095505, 2013), whose permittivity is the slab's own answer to a field in r²SCAN. With a hole the bands' fillings are held, with few or no empty bands, so VASP's warnings of too few bands and of their order are expected. The energy is minimised until a step gains under 3 meV, or for at most 16 steps (twice, if those still gain over 30), in PBEsol from the ground state's orbitals, and then in each other functional from the last one's. That aims at the state which grows out of the ground state, though where the hole pulls an empty level down, electrons can drift into it. Charges are Bader's, from critic2, and count the hole's own. They're only a rough guide to a shift, since a hole makes its atom's basin swell, and the border between two atoms of one element moves easily. So a species' gain of Bader electrons overstates what the hole draws from the slab, most of all where its atom is bonded to the surface. A bond here is a distance within about 0.4 Å of the sum of two covalent radii.", "scale": "The calculation gives only differences, so each functional is made to match one measured line of each element, which no shift depends on: O 1s at 539.9 eV in H2O gas (as given by Ozaki et al., 2016); C 1s at 290.84 eV in CH4 gas (as given by Wang and Chong, 2025); Al 2p3/2 at 72.7 eV from the Fermi level in aluminium (as given by Preobrajenski et al., 2021), with HSE06 made to match r²SCAN on AlCl3 gas instead. ", "known_errors": "Our lab check was on OH, water and small molecules on oxides, half of them on TiO₂. r²SCAN missed 14 measured shifts between two lines of one element in one sample by 0.30 eV on average, or 11% of their mean size (HSE06 by 0.31 eV and PBEsol by 0.29 eV), and by 1.1 at most, and had the right sign in 14 of the 14 of 0.2 eV or more. It missed 4 distances between lines of unlike elements by 0.34 eV on average, or 0.16% (HSE06 by 0.26 eV and PBEsol by 0.53 eV), and by 0.5 at most. That met our own marks. The scale of Al is set in a metallic crystal, and carries over to other materials less well. On such scales r²SCAN's binding energies of gases were off from measurements by -0.1 to +0.1 eV for Sn, -1.2 to -0.3 eV for Ti, -1.1 to -0.3 eV for Cr, +0.3 to +0.4 eV for Fe and +0.2 to +0.9 eV for Co (at most 0.3%), and no other element was tested. A distance between such a line and another element's has that error too, and shifts between like compounds should be surer. On the molecules by which we chose the PAW files, r²SCAN's shifts differed on average from those of all-electron PySCF, whose whole core relaxes, by 0.03 eV for O (2%; 8 molecules; 0.05 eV in the final-state part alone), 0.05 eV for C (1%; 10 molecules; 0.03 eV in the final-state part alone) and 0.15 eV for Al (6%; 6 molecules; 0.09 eV in the final-state part alone). In tests on a few insulators and semiconductors, a line moved by 0.03 eV on average and 0.16 at most with the holes twice as far apart, at the same coverage (21 holes, in PBEsol); by 0.03 eV on average and 0.10 at most with a thicker slab (9 holes, in PBEsol); by 0.01 eV on average and 0.08 at most with a finer k-mesh (15 holes, in PBEsol); by 0.03 eV on average and 0.13 at most with a cutoff of 600 eV and exact projectors (9 holes, in r²SCAN). Between our thin slabs of one compound, the distance of the substrate's own lines from each other varies by up to about 0.4 eV (0.7 in SrTiO₃). No shift of a surface species from a free molecule was checked against measurements, and such a one also has the error of the face's vacuum level. The lines are for this coverage, and include the field of the species in the other cells. In three PBEsol tests outside metals, a quarter of the coverage moved a line by 0.14 to 0.37 eV, or 14 to 27% of the species' change to the vacuum level. A line also depends on its structure: bonds 0.02 Å shorter moved one molecule's Hf 4f by 0.22 eV.", "substrate": {"about": "Its own lines are of a hole on one atom near the clean slab's middle, which is only 5 Å under its outermost atoms, moved by their initial-state shifts to the mean of that element's atoms there.", "binding_energy_eV": {"Al 2p3/2": {"r²SCAN": 79.2, "HSE06": 79.16, "PBEsol": 78.93}, "O 1s": {"r²SCAN": 536.03, "HSE06": 535.99, "PBEsol": 536.04}}, "standard_deviation_of_those_atoms'_levels_in_r²SCAN_eV": {"Al": 0.38, "O": 0.44}, "electronic_permittivity_in_the_slab's_middle_in_r²SCAN": 2.8, "change_of_the_vacuum_level_from_the_clean_face's_in_r²SCAN_eV": -0.87}, "lines": [{"line": "O 1s", "atom": "O1", "which_is": "O in tBuOH, bonded to H and C, and to Al of the surface", "atoms_like_it_with_itself": 1, "bond_lengths_ang": {"H": [0.97], "C": [1.47], "surface Al": [1.99]}, "height_over_the_clean_face's_outermost_heavy_atom_ang": 0.0, "binding_energy_eV": {"r²SCAN": 539.28, "HSE06": 539.29, "PBEsol": 539.24}, "shifts": [{"from": "the substrate's own line", "eV": {"r²SCAN": 3.25, "HSE06": 3.3, "PBEsol": 3.2}, "initial-state_part_in_r²SCAN_eV": 2.53, "final-state_part_in_r²SCAN_eV": 0.72}, {"from": "free tBuOH's O bonded to H and C", "eV": {"r²SCAN": 1.0, "HSE06": 1.02, "PBEsol": 0.9}, "initial-state_part_in_r²SCAN_eV": 2.16, "final-state_part_in_r²SCAN_eV": -1.16}], "in_r²SCAN": {"bader_charge_without_and_with_the_hole_e": [-1.28, -0.8], "species'_gain_of_bader_electrons_with_the_hole": 0.11, "correction_for_the_hole's_images_already_included_eV": 3.04}}, {"line": "C 1s", "atom": "C2", "which_is": "C in tBuOH, bonded to O and 3 C", "atoms_like_it_with_itself": 1, "bond_lengths_ang": {"O": [1.47], "C": [1.51, 1.52, 1.52]}, "height_over_the_clean_face's_outermost_heavy_atom_ang": 1.0, "binding_energy_eV": {"r²SCAN": 292.83, "HSE06": 292.96, "PBEsol": 292.83}, "shifts": [{"from": "free tBuOH's C bonded to O and 3 C", "eV": {"r²SCAN": 0.63, "HSE06": 0.67, "PBEsol": 0.52}, "initial-state_part_in_r²SCAN_eV": 1.51, "final-state_part_in_r²SCAN_eV": -0.88}], "in_r²SCAN": {"bader_charge_without_and_with_the_hole_e": [0.46, -0.59], "species'_gain_of_bader_electrons_with_the_hole": 0.09, "correction_for_the_hole's_images_already_included_eV": 3.15}}, {"line": "C 1s", "atom": "C3", "which_is": "C in tBuOH, bonded to 3 H and C", "atoms_like_it_with_itself": 3, "bond_lengths_ang": {"H": [1.09, 1.09, 1.09], "C": [1.52]}, "height_over_the_clean_face's_outermost_heavy_atom_ang": 0.9, "binding_energy_eV": {"r²SCAN": 290.74, "HSE06": 290.78, "PBEsol": 290.68}, "shifts": [{"from": "free tBuOH's C bonded to 3 H and C", "eV": {"r²SCAN": 0.26, "HSE06": 0.28, "PBEsol": 0.17}, "initial-state_part_in_r²SCAN_eV": 1.14, "final-state_part_in_r²SCAN_eV": -0.88}], "in_r²SCAN": {"bader_charge_without_and_with_the_hole_e": [-0.01, -1.11], "species'_gain_of_bader_electrons_with_the_hole": 0.07, "range_of_the_like_atoms'_initial-state_shifts_from_this_one_eV": [-0.22, 0.17], "correction_for_the_hole's_images_already_included_eV": 3.14}}, {"line": "Al 2p3/2", "atom": "Al4", "which_is": "surface Al bonded to 5 O, and to O of the species", "atoms_like_it_with_itself": 1, "bond_lengths_ang": {"O": [1.83, 1.88, 1.89, 1.94, 2.1], "species O": [1.99]}, "height_over_the_clean_face's_outermost_heavy_atom_ang": -1.9, "binding_energy_eV": {"r²SCAN": 79.98, "HSE06": 79.96, "PBEsol": 79.68}, "shifts": [{"from": "the substrate's own line", "eV": {"r²SCAN": 0.79, "HSE06": 0.8, "PBEsol": 0.75}, "initial-state_part_in_r²SCAN_eV": 0.66, "final-state_part_in_r²SCAN_eV": 0.13}], "in_r²SCAN": {"bader_charge_without_and_with_the_hole_e": [2.53, 2.97], "correction_for_the_hole's_images_already_included_eV": 2.78}}], "agreement_of_the_functionals": {"shifts_whose_sign_they_agree_on": 5, "shifts_whose_sign_they_disagree_on": 0, "their_mean_span": "0.11 eV, or 9% of the shifts' mean size"}, "clean_face's_top_atoms'_binding_energies_in_r²SCAN_eV": ["O bonded to H and 2 Al, 1.3 Å deep: 537.32", "O bonded to H and 2 Al, 2.4 Å deep: 537.54", "Al bonded to 5 O, 1.4 Å deep: 79.40", "Al bonded to 5 O, 3.2 Å deep: 79.84", "O bonded to H and Al, 0.0 Å deep: 536.31", "O bonded to H and Al, 0.5 Å deep: 537.19", "O bonded to H and 3 Al, 2.9 Å deep: 537.35", "Al bonded to 6 O, 2.8 Å deep: 79.67", "O bonded to 3 Al, 2.8 Å deep: 535.97", "O bonded to 3 Al, 2.8 Å deep: 536.76", "Al bonded to 4 O, 3.0 Å deep: 79.31", "O bonded to 2 Al, 2.5 Å deep: 535.84"], "structure": {"about": "In Å, with z along the outward normal. The atoms with lines are numbered, and the rest of the species and the slab's nearest atoms follow.", "cell_ang": [[10.363, 0.0, 0.0], [-0.074, 10.699, 0.0], [0.0, 0.0, 25.0]], "atoms": ["O1 0.00 0.00 0.00", "C2 -1.03 -0.40 0.98", "C3 -1.20 -1.91 0.91", "Al4 0.40 0.04 -1.95", "C -0.52 0.05 2.33", "C -2.30 0.33 0.59", "H -1.97 -2.23 1.62", "H -0.26 -2.41 1.17", "H -1.52 -2.19 -0.09", "H 0.43 -0.43 2.58", "H -0.38 1.14 2.35", "H -1.24 -0.21 3.11", "H -2.11 1.40 0.46", "H -2.71 -0.07 -0.33", "H -3.04 0.20 1.38", "H 0.88 -0.09 0.39", "O 1.45 -1.45 -1.91", "O -1.18 -0.89 -2.38", "O 1.76 1.20 -1.35", "O -0.71 1.56 -2.44", "H -0.30 -3.81 -0.41", "O 1.40 0.36 -3.76", "H -4.28 2.27 -0.03", "H 1.48 2.06 -0.95", "O -3.70 0.98 -2.43", "Al -2.05 0.55 -2.98", "O 0.44 -4.06 -0.96", "Al 2.40 -1.22 -3.48", "O -4.18 3.02 -0.61", "Al 2.76 1.43 -2.87", "O -2.10 -3.67 -2.79", "Al -1.16 -2.24 -3.53", "Al -0.13 2.89 -3.41", "O 0.48 -2.45 -4.10", "O 5.81 -1.84 -2.49", "O 2.87 -3.07 0.05", "O 3.71 -0.10 -2.78", "Al 5.43 -0.24 -3.00", "Al 1.99 -3.09 -1.44", "O 1.62 3.06 -3.33"]}, "run_times": ["the ground state of a slab in VASP, in PBEsol and then r²SCAN and then HSE06, with its answer to a field (126 atoms): 721 s on 16 vCPUs (AMD EPYC).", "a core hole of a slab in VASP, in PBEsol and then r²SCAN and then HSE06, 4 runs (126 atoms): 448 to 786 s each on 16 vCPUs (AMD EPYC, Intel Xeon)."]}